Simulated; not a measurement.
{"formula": "NbRhPtZn", "space_group": "I-4m2", "property": "optical response and colour of a metal", "method": {"name": "r²SCAN", "program": "dft", "known_error": "In our tests on 21 metals, its reflectance near 633 nm missed the measured one by 4 percentage points in the median, but by 19 to 28 in copper, TiN and AuAl₂, and in an earlier test by 38 in VN."}, "notes": ["The spectrum is that of independent particles, without local fields or spin–orbit coupling. The free electrons' damping isn't calculated, but taken as 0.1 eV. The transitions between bands are smeared by 0.1 eV, and their lifetimes, which would smooth peaks and dips, are left out.", "A reflectance is a flat surface's at normal incidence, and the colour is that of its mirror reflection in daylight. They and ε are means over polarisations. The film is free-standing and has that mean ε, and the sunlight is AM1.5G. The sphere is far smaller than the wavelength, and a value for a range is a mean over photon energy. The dip is the lowest clear local minimum from 390 to 750 nm, and its place is only rough.", "The lowest plasmon is taken as the first energy at which ε₁ rises through zero with an ε₂ under 2, or under 5 if that zero is sharp. The strongest peak of energy loss can lie far higher. Over 8 eV ε₁ often grazes zero, so the plasmon can be many eV wide, and another zero could have counted. Its energy hasn't been tested against measurement."], "structure": {"cell": {"a": 3.98, "c": 7.524}, "sites": [["Nb", "2a", 0, 0, 0], ["Rh", "2c", 0, 0.5, 0.25], ["Pt", "2d", 0, 0.5, 0.75], ["Zn", "2b", 0, 0, 0.5]], "relaxed_in": "r²SCAN", "starting_structure": "a calculated one from the Alexandria database"}, "values": {"unscreened_plasma_energy_of_free_electrons_eV": 3.08, "least_unscreened_plasma_energy_over_polarisations_eV": 2.51, "polarisation_of_plasmon_and_onset": "along c", "lowest_plasmon_eV": 14.06, "interband_onset_eV": null, "reflectance_percent": {"450 nm": 56, "550 nm": 54, "633 nm": 51, "650 nm": 51}, "permittivity_at_633_nm": {"ε1": 13, "ε2": 23}, "dip_in_reflectance": {"wavelength_nm": 650, "reflectance_percent": 51}, "interband_ε2": {"0.5 eV": 64, "0.75 eV": 36, "1 eV": 31, "1.25 eV": 28, "1.5 eV": 26, "2 eV": 23, "3 eV": 25, "5 eV": 9.7}, "colour_CIELAB": {"L*": 78, "a*": -1, "b*": -2, "C*": 2}, "sunlight_absorbed_by_an_opaque_piece_percent": 45, "daylight_through_a_10_nm_film_percent": 16, "width_of_hyperbolic_range_eV": 0.0, "absorption_of_a_small_sphere_in_water_um2_per_um3": {"400 to 700 nm": 8.3, "700 to 1350 nm": 4.2}, "mean_interband_ε2_from_800_to_2500_nm": 34}, "ground_state": {"method": "r²SCAN", "program": "dft", "energy_above_hull_meV_per_atom": 15, "magnetic_order": "none"}, "notes_on_the_results": {"notes": ["The free electrons' plasma energy is 3.08 eV (2.5 across c and 4.0 along c). The plasmon is given for light polarised along c, where the crystal conducts best. That polarisation's ε₁ first rises through zero at 0.94 eV, but with an ε₂ of 29 that is too damped to count as a plasmon. The lowest zero that is sharp, or has little loss, is the plasmon at 14.06 eV.", "For light polarised along c, the ε₂ of the transitions between bands is already over 1 at 0.3 eV, the lowest energy that is looked at, so no onset is given. A clear window, in which it stays under 1 just above the plasmon, is looked for only where the plasmon lies under 5 eV.", "At 633 nm, depending on the polarisation, it reflects 53% across c and 48% along c, a contrast of 5 points.", "The absorption of a small sphere of it in water has no strong, clear peak between 0.5 and 5 eV, but rises to 53 μm² per μm³ by 5 eV. The sphere's plasmon needs ε₁ near −3.5 and a small ε₂.", "From 2.88 eV to 3.97 eV, ε₁ is negative for one polarisation and positive for another, and that is the widest of several such stretches. But to count as hyperbolic it has to be larger in size than ε₂ in both, and no such range is 0.05 eV wide. Within that stretch it comes nearest at 3.40 eV, where ε is −2.7 + 19i across c and 3.9 + 22i along c."]}, "run_times": {"this_property": ["r²SCAN single point with independent-particle optics (4 atoms, 972 k-points, 486-point k-mesh for the optics, 65 bands, k·p interpolation between the k-points): 26 s on 4 vCPUs (AMD EPYC)."]}}